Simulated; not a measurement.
{"material": "WSi₂ on AlSb(110)", "family": "semiconductors under one contact", "design": {"semiconductor": "AlSb", "face": "(110)", "contact": "WSi2"}, "name": "WSi₂ on AlSb(110)", "semiconductor": "AlSb", "semiconductor_face": "(110)", "contact": "WSi2", "contact_structure": "MoSi₂ type", "contact_space_group": "I4/mmm", "spin": "none, so any magnetic order is left out", "terminating_element": null, "segregated_element": null, "method": "Periodic cells of alternating semiconductor and contact, each with two interfaces and its own orientation of the contact, which takes the strain. The learned potential PET-MAD chose each cell's endings and arrangement. Our DFT code then relaxed all but the semiconductor's middle in r²SCAN (PAW, 480 eV). A barrier joins r²SCAN's Fermi level to the bulk's HSE06 band edges through the electrostatic potential in that middle, with spin–orbit coupling in the valence edge. It and the interface energy are means of the cell's two interfaces. The interface energy is against the bulk semiconductor and the strained contact, whose strain energy is the learned potential's, at the chemical potentials given, which are in the middle of any range that is left free, and against the pure element for any added atoms. That with no reservoir has each cell at the potentials that favour it least, of those that the two crystals allow. A relaxation has settled once its forces are under 0.12 eV/Å and the next step promises under 0.03 eV, or once they are under 0.35 eV/Å and two steps have gained under 0.03 eV.", "check_against_measurements": {"summary": "The calculated electron barriers were compared with 84 published values, for cleanly laid metals and a few silicides on 16 semiconductors, and their difference between two semiconductors under one contact was 0.42 eV off (root mean square), or 0.38 eV without two partly finished cases. Diamond, SiC, GaN and ZnO were then set aside, as their barriers had been 0.6 to 1.2 eV off in separate checks of changing the contact, and on the other eleven it was 0.30 eV off, against 0.58 eV for predicting none, with barriers that were 0.16 eV too low on average, and nearly 0.4 eV on ZnS, ZnTe and CdTe. The difference between two contacts on one III–V crystal was worse than predicting none, and so was that between two nitrides or other such compounds on Si or Ge. On Ge, counting a later comparison, six of the seven contacts that were calculated under 0.35 eV measure 0.49 to 0.60. The ordered alloys, InAs, GaSb, AlSb, AlP, BP, BAs, BeTe, CdSe, the polar faces of CdS, compound contacts on any of these but Si and Ge, hole barriers, interface energies and the effect of changing the face are unchecked.", "properties": {"electron barrier": {"bar": "missed, with an error in a change of 0.42 eV, against a bar of 0.40 and 1.50 for predicting no change, once two partly finished cases are counted", "least_change_taken_as_resolved": "0.45 eV"}}, "failed": {"a barrier's change between two contacts on one III–V crystal": "an error in a change of 0.22 eV, against a bar of 0.40 and 0.17 for predicting no change", "a barrier's change between two nitrides or other such compounds on Si or Ge": "an error in a change of 0.36 eV, against a bar of 0.40 and 0.26 for predicting no change"}}, "notes": ["every interface is clean and at 0 K; the search lets the outer 3 to 4 Å of each crystal mix, which for a reactive metal can take up most or all of the contact, as that may be only 11 Å thick", "the search is short and can miss the lowest arrangement, and the barriers have no image lowering or band bending", "the k-mesh is shifted to leave out the zone's centre, so states at a band's very edge aren't sampled; a negative barrier means that the Fermi level lies in the band, and its size is rough", "VASP supplied the band edges' small steps from the k-mesh to the true extrema, and the spin–orbit shift"], "electron_barrier_eV": 0.81, "hole_barrier_eV": 0.76, "hse06_band_gap_eV": 1.57, "interface_energy_J_per_m2": 1.84, "interface_energy_with_no_reservoir_J_per_m2": 1.93, "values_are": "means over the cells", "cells_without_a_result": 0, "barrier_standard_error_eV": 0.09, "barrier_standard_error_is": "from these cells' scatter", "chemical_potentials_against_the_elements_eV": {"Al": -0.27, "Sb": -0.27, "W": -0.47, "Si": -0.23}, "cells": [{"contact_face": "(112)", "contact_strains_percent": [2.4, -3.5], "area_angstrom2": 81.0, "formula": "Al40Sb39Si46W24", "electron_barrier_eV": 0.83, "hole_barrier_eV": 0.74, "interface_energy_J_per_m2": 1.73, "rough_electron_barriers_at_the_semiconductors_upper_and_lower_faces_from_the_field_in_its_middle_eV": [0.74, 0.92], "k_mesh": [4, 2, 1], "largest_force_eV_per_angstrom": 0.078, "relaxation_settled": true, "thickest_mixed_layer_angstrom": 0.0, "contact_atoms": 70, "contact_atoms_over_3.6_angstrom_from_the_semiconductors": 39, "structure_from_the_learned_potential": {"lattice_angstrom": [[0.0, 6.18, 0.0], [-13.11, 0.0, 0.0], [6.493, 2.059, 40.061]], "species": ["Si", "Si", "Si", "Si", "W", "W", "W", "W", "Si", "Si", "Si", "Si", "Si", "Si", "Si", "Si", "W", "W", "W", "W", "Si", "Si", "Si", "Al", "Al", "Sb", "Sb", "Al", "Sb", "Sb", "Sb", "Al", "Al", "Al", "Sb", "Al", "Sb", "Sb", "Al", "Sb", "Al", "Sb", "Al", "Al", "Sb", "Sb", "Al", "Al", "Al", "Al", "Sb", "Sb", "Sb", "Al", "Al", "Al", "Sb", "Sb", "Sb", "Al", "Al", "Al", "Sb", "Sb", "Sb", "Al", "Al", "Al", "Sb", "Sb", "Sb", "Al", "Al", "Al", "Sb", "Sb", "Sb", "Al", "Al", "Al", "Sb", "Sb", "Sb", "Sb", "Sb", "Al", "Al", "Al", "Sb", "Al", "Al", "Sb", "Al", "Sb", "Sb", "Sb", "Sb", "Al", "Sb", "Al", "Al", "Al", "Si", "Si", "Si", "W", "W", "W", "W", "Si", "Si", "Si", "Si", "Si", "Si", "Si", "Si", "W", "W", "W", "W", "Si", "Si", "Si", "Si", "Si", "Si", "Si", "Si", "W", "W", "W", "W", "Si", "Si", "Si", "Si", "Si", "Si", "Si", "Si", "W", "W", "W", "W", "Si", "Si", "Si", "Si"], "cartesian_positions_angstrom": [[-12.044, 0.613, -18.773], [-8.751, 3.708, -18.722], [-2.211, 3.709, -18.722], [-5.461, 0.622, -18.666], [-4.645, 4.478, -18.128], [-1.389, 1.382, -18.132], [-11.209, 4.457, -18.124], [-7.922, 1.373, -18.078], [-0.568, 5.227, -17.468], [-10.395, 2.132, -17.447], [-7.055, 5.219, -17.364], [-3.806, 2.189, -17.329], [-6.278, 2.909, -16.846], [-9.593, 6.005, -16.78], [-12.818, 2.919, -16.779], [-3.044, 5.994, -16.719], [-12.03, 0.576, -16.268], [-8.737, 3.673, -16.174], [-2.106, 3.706, -16.159], [-5.479, 0.616, -16.066], [-7.984, 1.371, -15.533], [-1.172, 1.416, -15.544], [-11.058, 4.541, -15.499], [-10.529, 2.076, -14.745], [-3.486, 1.868, -14.64], [-0.362, 5.018, -14.417], [-4.24, 4.744, -14.348], [-6.137, 2.7, -14.267], [-7.581, 5.277, -14.245], [-10.905, 1.502, -12.138], [-2.293, 1.594, -12.078], [-0.091, 0.067, -12.009], [-4.323, 6.095, -11.91], [-8.627, 0.114, -11.912], [-6.445, 1.62, -11.841], [-10.925, 3.077, -9.93], [-0.012, 4.618, -9.887], [-8.735, 4.617, -9.847], [-2.21, 3.082, -9.855], [-4.35, 4.632, -9.713], [-6.525, 3.142, -9.703], [-10.934, 1.568, -7.696], [-13.094, 6.156, -7.669], [-8.775, 6.174, -7.65], [-2.144, 1.552, -7.66], [-6.574, 1.518, -7.609], [-4.345, 0.051, -7.592], [-10.925, 3.09, -5.463], [-6.555, 3.09, -5.463], [-2.185, 3.09, -5.463], [-13.11, 4.635, -5.463], [-8.74, 4.635, -5.463], [-4.37, 4.635, -5.463], [-8.74, 0.0, -3.278], [-4.37, 0.0, -3.278], [-13.11, 0.0, -3.278], [-10.925, 1.545, -3.278], [-6.555, 1.545, -3.278], [-2.185, 1.545, -3.278], [-6.555, 3.09, -1.092], [-2.185, 3.09, -1.092], [-10.925, 3.09, -1.092], [-8.74, 4.635, -1.092], [-4.37, 4.635, -1.092], [0.0, 4.635, -1.092], [-4.37, 0.0, 1.092], [-13.11, 0.0, 1.092], [-8.74, 0.0, 1.092], [-6.555, 1.545, 1.092], [-2.185, 1.545, 1.092], [-10.925, 1.545, 1.092], [-2.185, 3.09, 3.278], [-10.925, 3.09, 3.278], [-6.555, 3.09, 3.278], [-4.37, 4.635, 3.278], [0.0, 4.635, 3.278], [-8.74, 4.635, 3.278], [-13.11, 0.0, 5.463], [-8.74, 0.0, 5.463], [-4.37, 0.0, 5.463], [-2.185, 1.545, 5.463], [-10.925, 1.545, 5.463], [-6.555, 1.545, 5.463], [-8.815, 4.558, 7.524], [-4.338, 4.575, 7.57], [-6.58, 3.164, 7.571], [-2.147, 3.052, 7.711], [-10.972, 3.014, 7.716], [-13.098, 4.653, 7.73], [-8.741, 0.032, 9.547], [-4.372, 0.073, 9.585], [-6.58, 1.593, 9.715], [-13.086, 0.036, 9.928], [-2.203, 1.552, 9.972], [-10.848, 1.578, 10.022], [-7.846, 4.536, 11.542], [-5.034, 5.02, 11.854], [-7.169, 1.228, 12.363], [-12.859, 5.074, 12.423], [-9.968, 2.106, 12.635], [-2.814, 1.979, 12.648], [-5.468, 2.862, 13.4], [-12.334, 2.616, 13.503], [-2.361, 5.766, 13.506], [-9.039, 5.885, 13.512], [-8.121, 3.444, 14.081], [-4.738, 0.432, 14.127], [-11.367, 0.397, 14.227], [-1.467, 3.55, 14.244], [-10.515, 4.242, 14.706], [-0.709, 1.18, 14.744], [-7.179, 1.193, 14.841], [-3.859, 4.33, 14.857], [-6.426, 5.016, 15.256], [-3.134, 1.981, 15.392], [-9.69, 1.955, 15.402], [-12.945, 5.072, 15.48], [-8.85, 5.802, 16.082], [-5.576, 2.737, 16.098], [-12.129, 2.729, 16.123], [-2.293, 5.84, 16.134], [-4.758, 0.399, 16.696], [-8.017, 3.488, 16.698], [-11.298, 0.399, 16.756], [-1.465, 3.49, 16.758], [-10.49, 4.246, 17.383], [-7.224, 1.159, 17.389], [-3.938, 4.266, 17.408], [-0.648, 1.173, 17.412], [-6.389, 5.024, 18.022], [-3.11, 1.936, 18.053], [-12.936, 5.026, 18.082], [-9.658, 1.927, 18.043], [-12.094, 2.698, 18.725], [-8.831, 5.783, 18.691], [-5.55, 2.701, 18.676], [-2.261, 5.8, 18.721], [-8.026, 3.464, 19.341], [-4.749, 0.371, 19.336], [-1.463, 3.46, 19.367], [-11.285, 0.38, 19.393], [-3.904, 4.234, 20.0], [-0.632, 1.146, 20.036], [-10.461, 4.229, 20.019], [-7.188, 1.143, 19.985], [-9.63, 1.913, 20.686], [-6.365, 4.998, 20.648], [-3.074, 1.904, 20.663], [-12.895, 4.993, 20.666]]}, "structure_relaxed_in_r2scan": {"lattice_angstrom": [[0.0, 6.18, 0.0], [-13.11, 0.0, 0.0], [6.514, 2.028, 40.065]], "species": ["Si", "Si", "Si", "Si", "W", "W", "W", "W", "Si", "Si", "Si", "Si", "Si", "Si", "Si", "Si", "W", "W", "W", "W", "Si", "Si", "Si", "Al", "Al", "Sb", "Sb", "Al", "Sb", "Sb", "Sb", "Al", "Al", "Al", "Sb", "Al", "Sb", "Sb", "Al", "Sb", "Al", "Sb", "Al", "Al", "Sb", "Sb", "Al", "Al", "Al", "Al", "Sb", "Sb", "Sb", "Al", "Al", "Al", "Sb", "Sb", "Sb", "Al", "Al", "Al", "Sb", "Sb", "Sb", "Al", "Al", "Al", "Sb", "Sb", "Sb", "Al", "Al", "Al", "Sb", "Sb", "Sb", "Al", "Al", "Al", "Sb", "Sb", "Sb", "Sb", "Sb", "Al", "Al", "Al", "Sb", "Al", "Al", "Sb", "Al", "Sb", "Sb", "Sb", "Sb", "Al", "Sb", "Al", "Al", "Al", "Si", "Si", "Si", "W", "W", "W", "W", "Si", "Si", "Si", "Si", "Si", "Si", "Si", "Si", "W", "W", "W", "W", "Si", "Si", "Si", "Si", "Si", "Si", "Si", "Si", "W", "W", "W", "W", "Si", "Si", "Si", "Si", "Si", "Si", "Si", "Si", "W", "W", "W", "W", "Si", "Si", "Si", "Si"], "cartesian_positions_angstrom": [[-12.048, 0.647, -18.765], [-8.755, 3.734, -18.719], [-2.216, 3.75, -18.726], [-5.456, 0.654, -18.667], [-4.643, 4.515, -18.113], [-1.391, 1.419, -18.144], [-11.205, 4.474, -18.109], [-7.912, 1.391, -18.048], [-0.567, 5.259, -17.469], [-10.398, 2.159, -17.429], [-7.051, 5.24, -17.36], [-3.814, 2.228, -17.32], [-6.28, 2.937, -16.823], [-9.594, 6.022, -16.705], [-12.827, 2.939, -16.736], [-2.995, 6.039, -16.688], [-12.026, 0.595, -16.29], [-8.754, 3.677, -16.192], [-2.113, 3.72, -16.182], [-5.496, 0.638, -16.074], [-7.985, 1.399, -15.518], [-1.21, 1.414, -15.586], [-11.099, 4.532, -15.516], [-10.552, 2.116, -14.745], [-3.458, 1.836, -14.696], [-0.359, 5.012, -14.443], [-4.311, 4.723, -14.352], [-6.063, 2.594, -14.239], [-7.651, 5.28, -14.293], [-10.894, 1.511, -12.129], [-2.302, 1.572, -12.111], [-0.067, 0.063, -12.033], [-4.335, 6.051, -11.935], [-8.619, 0.097, -11.924], [-6.447, 1.59, -11.807], [-10.92, 3.066, -9.921], [-0.012, 4.607, -9.9], [-8.732, 4.609, -9.846], [-2.213, 3.059, -9.875], [-4.35, 4.619, -9.717], [-6.524, 3.132, -9.685], [-10.937, 1.558, -7.685], [-13.098, 6.145, -7.682], [-8.77, 6.172, -7.659], [-2.145, 1.549, -7.658], [-6.567, 1.508, -7.592], [-4.338, 0.038, -7.605], [-10.925, 3.09, -5.463], [-6.555, 3.09, -5.463], [-2.185, 3.09, -5.463], [-13.11, 4.635, -5.463], [-8.74, 4.635, -5.463], [-4.37, 4.635, -5.463], [-8.74, 0.0, -3.278], [-4.37, 0.0, -3.278], [-13.11, 0.0, -3.278], [-10.925, 1.545, -3.278], [-6.555, 1.545, -3.278], [-2.185, 1.545, -3.278], [-6.555, 3.09, -1.092], [-2.185, 3.09, -1.092], [-10.925, 3.09, -1.092], [-8.74, 4.635, -1.092], [-4.37, 4.635, -1.092], [0.0, 4.635, -1.092], [-4.37, 0.0, 1.092], [-13.11, 0.0, 1.092], [-8.74, 0.0, 1.092], [-6.555, 1.545, 1.092], [-2.185, 1.545, 1.092], [-10.925, 1.545, 1.092], [-2.185, 3.09, 3.278], [-10.925, 3.09, 3.278], [-6.555, 3.09, 3.278], [-4.37, 4.635, 3.278], [0.0, 4.635, 3.278], [-8.74, 4.635, 3.278], [-13.11, 0.0, 5.463], [-8.74, 0.0, 5.463], [-4.37, 0.0, 5.463], [-2.185, 1.545, 5.463], [-10.925, 1.545, 5.463], [-6.555, 1.545, 5.463], [-8.812, 4.565, 7.535], [-4.343, 4.58, 7.571], [-6.578, 3.162, 7.579], [-2.158, 3.048, 7.722], [-10.964, 3.015, 7.719], [-13.104, 4.646, 7.717], [-8.757, 0.035, 9.565], [-4.359, 0.075, 9.59], [-6.588, 1.574, 9.707], [-13.113, 0.034, 9.917], [-2.219, 1.58, 9.999], [-10.863, 1.584, 10.025], [-7.863, 4.538, 11.558], [-5.002, 5.02, 11.871], [-7.087, 1.136, 12.359], [-12.975, 5.167, 12.474], [-10.031, 2.168, 12.662], [-2.861, 2.02, 12.687], [-5.531, 2.877, 13.409], [-12.291, 2.685, 13.545], [-2.344, 5.818, 13.516], [-9.073, 5.911, 13.508], [-8.123, 3.466, 14.106], [-4.735, 0.449, 14.136], [-11.376, 0.416, 14.247], [-1.474, 3.557, 14.263], [-10.552, 4.239, 14.621], [-0.709, 1.194, 14.682], [-7.2, 1.206, 14.839], [-3.872, 4.34, 14.814], [-6.428, 5.006, 15.24], [-3.137, 1.981, 15.373], [-9.697, 1.955, 15.392], [-12.953, 5.071, 15.488], [-8.845, 5.813, 16.049], [-5.568, 2.732, 16.071], [-12.123, 2.737, 16.122], [-2.307, 5.849, 16.113], [-4.762, 0.401, 16.702], [-8.018, 3.493, 16.705], [-11.296, 0.399, 16.757], [-1.467, 3.487, 16.751], [-10.488, 4.25, 17.374], [-7.216, 1.155, 17.378], [-3.93, 4.264, 17.392], [-0.641, 1.171, 17.399], [-6.377, 5.019, 18.022], [-3.095, 1.938, 18.069], [-12.928, 5.032, 18.089], [-9.652, 1.933, 18.053], [-12.086, 2.71, 18.733], [-8.817, 5.793, 18.706], [-5.538, 2.696, 18.668], [-2.253, 5.8, 18.716], [-8.014, 3.462, 19.341], [-4.741, 0.37, 19.344], [-1.453, 3.459, 19.382], [-11.273, 0.391, 19.411], [-3.888, 4.226, 19.991], [-0.62, 1.142, 20.032], [-10.451, 4.236, 20.012], [-7.165, 1.137, 19.971], [-9.612, 1.925, 20.706], [-6.347, 5.0, 20.652], [-3.061, 1.904, 20.682], [-12.885, 4.998, 20.68]]}}, {"contact_face": "(001)", "contact_strains_percent": [2.1, -3.8], "area_angstrom2": 81.0, "formula": "Al34Sb36Si60W32", "electron_barrier_eV": 1.07, "hole_barrier_eV": 0.5, "interface_energy_J_per_m2": 2.15, "k_mesh": [4, 2, 1], "largest_force_eV_per_angstrom": 0.095, "relaxation_settled": true, "thickest_mixed_layer_angstrom": 0.0, "contact_atoms": 92, "contact_atoms_over_3.6_angstrom_from_the_semiconductors": 64, "structure_from_the_learned_potential": {"lattice_angstrom": [[0.0, 6.18, 0.0], [-13.11, 0.0, 0.0], [-3.741, -1.646, 41.072]], "species": ["Si", "Si", "Si", "Si", "Si", "Si", "Si", "Si", "W", "W", "W", "W", "W", "W", "W", "W", "Si", "Si", "Si", "Si", "Si", "Si", "Si", "Sb", "Al", "Al", "Al", "Sb", "Sb", "Sb", "Sb", "Sb", "Sb", "Al", "Al", "Al", "Al", "Al", "Al", "Sb", "Sb", "Sb", "Al", "Al", "Al", "Sb", "Sb", "Sb", "Al", "Al", "Al", "Sb", "Sb", "Sb", "Al", "Al", "Al", "Sb", "Sb", "Sb", "Al", "Al", "Al", "Sb", "Sb", "Sb", "Al", "Al", "Al", "Sb", "Sb", "Sb", "Al", "Al", "Al", "Sb", "Sb", "Sb", "Sb", "Al", "Al", "Sb", "Al", "Sb", "Al", "Sb", "Sb", "Sb", "Al", "Al", "Sb", "Sb", "Al", "Si", "Si", "Si", "Si", "Si", "W", "W", "W", "W", "W", "W", "W", "W", "Si", "Si", "Si", "Si", "Si", "Si", "Si", "Si", "Si", "Si", "Si", "Si", "Si", "Si", "Si", "Si", "W", "W", "W", "W", "W", "W", "W", "W", "Si", "Si", "Si", "Si", "Si", "Si", "Si", "Si", "Si", "Si", "Si", "Si", "Si", "Si", "Si", "Si", "W", "W", "W", "W", "W", "W", "W", "W", "Si", "Si", "Si", "Si", "Si", "Si", "Si", "Si"], "cartesian_positions_angstrom": [[-4.36, 1.993, -16.985], [-10.915, 1.97, -16.98], [-1.086, 1.98, -16.986], [-7.634, 1.98, -16.982], [-4.359, 5.072, -16.974], [-7.642, 5.063, -16.958], [-1.077, 5.063, -16.96], [-10.915, 5.06, -16.935], [-2.717, 0.436, -15.75], [-6.007, 0.437, -15.747], [-12.569, 0.435, -15.722], [-12.578, 3.498, -15.719], [-9.257, 3.498, -15.717], [-9.266, 0.434, -15.717], [-5.995, 3.546, -15.71], [-2.725, 3.545, -15.713], [-4.356, 1.965, -14.459], [-10.915, 1.974, -14.405], [-7.586, 2.0, -14.385], [-1.132, 1.995, -14.387], [-4.353, 5.074, -14.339], [-7.674, 5.07, -14.317], [-1.037, 5.07, -14.315], [-10.916, 4.976, -13.958], [-4.366, 0.096, -12.175], [-8.64, 5.984, -12.093], [-0.096, 5.982, -12.083], [-2.078, 1.559, -11.92], [-6.65, 1.556, -11.916], [-10.921, 1.377, -11.829], [-4.368, 4.717, -9.925], [-8.757, 4.596, -9.813], [-13.087, 4.595, -9.806], [-2.196, 3.16, -9.799], [-6.543, 3.16, -9.8], [-10.923, 3.068, -9.775], [-4.37, 6.164, -7.67], [-8.726, 6.182, -7.652], [-0.012, 6.186, -7.649], [-6.534, 1.551, -7.656], [-2.202, 1.551, -7.657], [-10.921, 1.518, -7.616], [-10.925, 3.09, -5.463], [-6.555, 3.09, -5.463], [-2.185, 3.09, -5.463], [-13.11, 4.635, -5.463], [-8.74, 4.635, -5.463], [-4.37, 4.635, -5.463], [-8.74, 0.0, -3.278], [-4.37, 0.0, -3.278], [-13.11, 0.0, -3.278], [-10.925, 1.545, -3.278], [-6.555, 1.545, -3.278], [-2.185, 1.545, -3.278], [-6.555, 3.09, -1.092], [-2.185, 3.09, -1.092], [-10.925, 3.09, -1.092], [-8.74, 4.635, -1.092], [-4.37, 4.635, -1.092], [0.0, 4.635, -1.092], [-4.37, 0.0, 1.092], [-13.11, 0.0, 1.092], [-8.74, 0.0, 1.092], [-6.555, 1.545, 1.092], [-2.185, 1.545, 1.092], [-10.925, 1.545, 1.092], [-2.185, 3.09, 3.278], [-10.925, 3.09, 3.278], [-6.555, 3.09, 3.278], [-4.37, 4.635, 3.278], [0.0, 4.635, 3.278], [-8.74, 4.635, 3.278], [-13.11, 0.0, 5.463], [-8.74, 0.0, 5.463], [-4.37, 0.0, 5.463], [-2.185, 1.545, 5.463], [-10.925, 1.545, 5.463], [-6.555, 1.545, 5.463], [-4.403, 4.536, 7.567], [-2.143, 3.168, 7.604], [-10.924, 3.133, 7.635], [-8.74, 4.624, 7.656], [-6.613, 3.058, 7.656], [-13.087, 4.722, 7.695], [-4.335, 6.166, 9.607], [-6.645, 1.38, 9.745], [-2.259, 1.613, 9.769], [-10.825, 1.582, 9.82], [-13.105, 0.082, 9.961], [-8.903, 5.93, 9.984], [-6.526, 4.904, 11.889], [-3.157, 4.951, 11.907], [-12.982, 4.933, 12.125], [-9.741, 4.993, 12.258], [-9.81, 1.9, 12.328], [-6.472, 1.878, 12.353], [-3.14, 1.884, 12.358], [-12.998, 1.862, 12.441], [-8.134, 3.406, 13.664], [-4.816, 3.397, 13.661], [-4.825, 0.336, 13.664], [-8.122, 0.343, 13.676], [-11.354, 3.426, 13.706], [-1.546, 3.407, 13.709], [-11.35, 0.352, 13.726], [-1.553, 0.35, 13.719], [-13.011, 4.969, 14.891], [-6.466, 4.962, 14.881], [-3.185, 4.962, 14.908], [-9.733, 4.965, 14.924], [-6.464, 1.875, 14.927], [-9.749, 1.881, 14.944], [-3.179, 1.873, 14.939], [-13.01, 1.888, 14.964], [-8.101, 3.426, 16.235], [-4.824, 3.426, 16.229], [-1.544, 3.432, 16.248], [-11.376, 3.436, 16.254], [-8.102, 0.327, 16.235], [-4.825, 0.322, 16.226], [-1.543, 0.324, 16.25], [-11.376, 0.326, 16.258], [-9.737, 1.881, 17.568], [-6.463, 1.878, 17.549], [-3.19, 1.878, 17.56], [-13.018, 1.881, 17.575], [-9.734, 4.97, 17.568], [-6.463, 4.967, 17.546], [-3.191, 4.968, 17.557], [-13.019, 4.97, 17.568], [-8.096, 3.424, 18.842], [-4.824, 3.423, 18.84], [-1.548, 3.424, 18.849], [-11.377, 3.425, 18.85], [-8.096, 0.333, 18.842], [-4.824, 0.332, 18.837], [-1.548, 0.332, 18.846], [-11.377, 0.333, 18.849], [-9.739, 1.879, 20.186], [-6.46, 1.878, 20.18], [-3.184, 1.877, 20.184], [-13.019, 1.878, 20.19], [-9.739, 4.969, 20.185], [-6.461, 4.969, 20.176], [-3.185, 4.967, 20.182], [-13.019, 4.967, 20.186], [-11.38, 0.335, 21.476], [-8.101, 0.338, 21.473], [-4.826, 0.334, 21.469], [-1.549, 0.331, 21.479], [-11.382, 3.424, 21.475], [-8.101, 3.425, 21.468], [-4.824, 3.423, 21.469], [-1.549, 3.422, 21.48], [-9.741, 1.887, 22.784], [-6.458, 1.886, 22.782], [-3.184, 1.881, 22.787], [-13.019, 1.881, 22.789], [-9.742, 4.967, 22.779], [-6.458, 4.967, 22.776], [-3.184, 4.959, 22.79], [-13.019, 4.959, 22.792]]}, "structure_relaxed_in_r2scan": {"lattice_angstrom": [[0.0, 6.18, 0.0], [-13.11, 0.0, 0.0], [-3.707, -1.671, 41.059]], "species": ["Si", "Si", "Si", "Si", "Si", "Si", "Si", "Si", "W", "W", "W", "W", "W", "W", "W", "W", "Si", "Si", "Si", "Si", "Si", "Si", "Si", "Sb", "Al", "Al", "Al", "Sb", "Sb", "Sb", "Sb", "Sb", "Sb", "Al", "Al", "Al", "Al", "Al", "Al", "Sb", "Sb", "Sb", "Al", "Al", "Al", "Sb", "Sb", "Sb", "Al", "Al", "Al", "Sb", "Sb", "Sb", "Al", "Al", "Al", "Sb", "Sb", "Sb", "Al", "Al", "Al", "Sb", "Sb", "Sb", "Al", "Al", "Al", "Sb", "Sb", "Sb", "Al", "Al", "Al", "Sb", "Sb", "Sb", "Sb", "Al", "Al", "Sb", "Al", "Sb", "Al", "Sb", "Sb", "Sb", "Al", "Al", "Sb", "Sb", "Al", "Si", "Si", "Si", "Si", "Si", "W", "W", "W", "W", "W", "W", "W", "W", "Si", "Si", "Si", "Si", "Si", "Si", "Si", "Si", "Si", "Si", "Si", "Si", "Si", "Si", "Si", "Si", "W", "W", "W", "W", "W", "W", "W", "W", "Si", "Si", "Si", "Si", "Si", "Si", "Si", "Si", "Si", "Si", "Si", "Si", "Si", "Si", "Si", "Si", "W", "W", "W", "W", "W", "W", "W", "W", "Si", "Si", "Si", "Si", "Si", "Si", "Si", "Si"], "cartesian_positions_angstrom": [[-4.352, 2.024, -16.967], [-10.909, 1.997, -16.996], [-1.063, 1.979, -16.988], [-7.645, 1.979, -16.98], [-4.354, 5.094, -16.983], [-7.649, 5.094, -16.965], [-1.055, 5.093, -16.974], [-10.91, 5.069, -16.929], [-2.706, 0.455, -15.748], [-5.995, 0.46, -15.735], [-12.547, 0.452, -15.717], [-12.581, 3.504, -15.722], [-9.243, 3.505, -15.719], [-9.272, 0.452, -15.712], [-6.012, 3.591, -15.699], [-2.693, 3.591, -15.705], [-4.343, 2.05, -14.451], [-10.911, 1.989, -14.438], [-7.572, 1.998, -14.399], [-1.143, 1.993, -14.404], [-4.351, 5.072, -14.343], [-7.744, 5.102, -14.321], [-0.965, 5.105, -14.326], [-10.914, 4.761, -13.868], [-4.37, 0.039, -12.154], [-8.629, 5.951, -12.084], [-0.108, 5.953, -12.082], [-2.098, 1.559, -11.933], [-6.642, 1.554, -11.924], [-10.924, 1.399, -11.892], [-4.37, 4.696, -9.888], [-8.761, 4.598, -9.798], [-13.09, 4.597, -9.798], [-2.195, 3.146, -9.789], [-6.546, 3.148, -9.787], [-10.925, 3.066, -9.8], [-4.37, 6.168, -7.656], [-8.735, 6.186, -7.645], [-0.004, 6.186, -7.645], [-6.542, 1.542, -7.648], [-2.197, 1.542, -7.648], [-10.925, 1.528, -7.627], [-10.925, 3.09, -5.463], [-6.555, 3.09, -5.463], [-2.185, 3.09, -5.463], [-13.11, 4.635, -5.463], [-8.74, 4.635, -5.463], [-4.37, 4.635, -5.463], [-8.74, 0.0, -3.278], [-4.37, 0.0, -3.278], [-13.11, 0.0, -3.278], [-10.925, 1.545, -3.278], [-6.555, 1.545, -3.278], [-2.185, 1.545, -3.278], [-6.555, 3.09, -1.092], [-2.185, 3.09, -1.092], [-10.925, 3.09, -1.092], [-8.74, 4.635, -1.092], [-4.37, 4.635, -1.092], [0.0, 4.635, -1.092], [-4.37, 0.0, 1.092], [-13.11, 0.0, 1.092], [-8.74, 0.0, 1.092], [-6.555, 1.545, 1.092], [-2.185, 1.545, 1.092], [-10.925, 1.545, 1.092], [-2.185, 3.09, 3.278], [-10.925, 3.09, 3.278], [-6.555, 3.09, 3.278], [-4.37, 4.635, 3.278], [0.0, 4.635, 3.278], [-8.74, 4.635, 3.278], [-13.11, 0.0, 5.463], [-8.74, 0.0, 5.463], [-4.37, 0.0, 5.463], [-2.185, 1.545, 5.463], [-10.925, 1.545, 5.463], [-6.555, 1.545, 5.463], [-4.449, 4.607, 7.631], [-2.232, 3.148, 7.626], [-10.963, 3.103, 7.647], [-8.794, 4.632, 7.644], [-6.638, 3.104, 7.627], [-13.146, 4.656, 7.631], [-4.532, 6.196, 9.758], [-6.788, 1.494, 9.756], [-2.345, 1.558, 9.777], [-10.976, 1.576, 9.874], [-13.21, -0.065, 9.899], [-8.972, 5.929, 9.978], [-6.486, 4.839, 11.844], [-3.128, 4.885, 11.865], [-12.921, 4.907, 12.129], [-9.658, 5.002, 12.263], [-9.842, 1.886, 12.339], [-6.404, 1.896, 12.337], [-3.126, 1.872, 12.345], [-12.852, 1.931, 12.444], [-8.129, 3.384, 13.648], [-4.754, 3.394, 13.63], [-4.769, 0.322, 13.603], [-8.08, 0.364, 13.628], [-11.288, 3.46, 13.716], [-1.481, 3.393, 13.723], [-11.305, 0.342, 13.74], [-1.47, 0.359, 13.639], [-12.979, 4.972, 14.884], [-6.425, 4.96, 14.84], [-3.127, 4.971, 14.874], [-9.659, 4.981, 14.928], [-6.403, 1.87, 14.893], [-9.714, 1.874, 14.952], [-3.132, 1.851, 14.905], [-12.954, 1.895, 14.955], [-8.047, 3.422, 16.235], [-4.773, 3.423, 16.211], [-1.504, 3.426, 16.247], [-11.333, 3.438, 16.275], [-8.042, 0.332, 16.234], [-4.78, 0.32, 16.205], [-1.502, 0.327, 16.238], [-11.332, 0.326, 16.274], [-9.685, 1.878, 17.553], [-6.417, 1.875, 17.528], [-3.144, 1.872, 17.533], [-12.973, 1.876, 17.564], [-9.686, 4.97, 17.556], [-6.416, 4.963, 17.525], [-3.144, 4.966, 17.534], [-12.976, 4.97, 17.55], [-8.049, 3.421, 18.828], [-4.779, 3.42, 18.814], [-1.509, 3.419, 18.83], [-11.332, 3.425, 18.84], [-8.048, 0.334, 18.831], [-4.783, 0.332, 18.814], [-1.509, 0.33, 18.827], [-11.33, 0.331, 18.842], [-9.7, 1.877, 20.176], [-6.414, 1.877, 20.164], [-3.143, 1.875, 20.164], [-12.978, 1.876, 20.175], [-9.695, 4.968, 20.178], [-6.416, 4.966, 20.164], [-3.144, 4.966, 20.165], [-12.98, 4.967, 20.175], [-11.339, 0.334, 21.466], [-8.056, 0.338, 21.46], [-4.781, 0.332, 21.453], [-1.507, 0.326, 21.466], [-11.34, 3.422, 21.465], [-8.057, 3.422, 21.47], [-4.779, 3.42, 21.453], [-1.507, 3.416, 21.465], [-9.703, 1.884, 22.762], [-6.415, 1.884, 22.756], [-3.145, 1.876, 22.755], [-12.978, 1.877, 22.761], [-9.695, 4.969, 22.758], [-6.42, 4.968, 22.75], [-3.143, 4.956, 22.76], [-12.98, 4.956, 22.766]]}}, {"contact_face": "(101)", "contact_strains_percent": [3.0, -3.2], "area_angstrom2": 108.0, "formula": "Al52Sb52Si80W40", "electron_barrier_eV": 0.65, "hole_barrier_eV": 0.93, "interface_energy_J_per_m2": 1.65, "rough_electron_barriers_at_the_semiconductors_upper_and_lower_faces_from_the_field_in_its_middle_eV": [0.57, 0.72], "k_mesh": [4, 2, 1], "largest_force_eV_per_angstrom": 0.119, "relaxation_settled": true, "thickest_mixed_layer_angstrom": 0.0, "contact_atoms": 120, "contact_atoms_over_3.6_angstrom_from_the_semiconductors": 86, "structure_from_the_learned_potential": {"lattice_angstrom": [[8.74, 0.0, 0.0], [0.0, 12.361, 0.0], [0.59, -4.704, 43.261]], "species": ["Si", "Si", "Si", "Si", "Si", "Si", "Si", "Si", "Si", "Si", "Si", "Si", "Si", "Si", "Si", "Si", "W", "W", "W", "W", "W", "W", "W", "W", "Si", "Si", "Si", "Si", "Si", "Si", "Si", "Si", "Al", "Al", "Al", "Al", "Sb", "Sb", "Sb", "Sb", "Sb", "Sb", "Sb", "Sb", "Al", "Al", "Al", "Al", "Al", "Al", "Sb", "Sb", "Al", "Al", "Sb", "Sb", "Sb", "Sb", "Al", "Al", "Sb", "Sb", "Al", "Al", "Al", "Al", "Al", "Al", "Sb", "Sb", "Sb", "Sb", "Al", "Al", "Al", "Al", "Sb", "Sb", "Sb", "Sb", "Al", "Al", "Al", "Al", "Sb", "Sb", "Sb", "Sb", "Al", "Al", "Al", "Al", "Sb", "Sb", "Sb", "Sb", "Al", "Al", "Al", "Al", "Sb", "Sb", "Sb", "Sb", "Al", "Al", "Al", "Al", "Sb", "Sb", "Sb", "Sb", "Sb", "Sb", "Al", "Al", "Sb", "Sb", "Al", "Al", "Al", "Al", "Sb", "Sb", "Al", "Al", "Sb", "Sb", "Sb", "Sb", "Sb", "Sb", "Al", "Al", "Al", "Al", "Si", "Si", "Si", "Si", "Si", "Si", "Si", "Si", "W", "W", "W", "W", "W", "W", "W", "W", "Si", "Si", "Si", "Si", "Si", "Si", "Si", "Si", "Si", "Si", "Si", "Si", "Si", "Si", "Si", "Si", "W", "W", "W", "W", "W", "W", "W", "W", "Si", "Si", "Si", "Si", "Si", "Si", "Si", "Si", "Si", "Si", "Si", "Si", "Si", "Si", "Si", "Si", "W", "W", "W", "W", "W", "W", "W", "W", "Si", "Si", "Si", "Si", "Si", "Si", "Si", "Si", "Si", "Si", "Si", "Si", "Si", "Si", "Si", "Si", "W", "W", "W", "W", "W", "W", "W", "W"], "cartesian_positions_angstrom": [[6.79, 12.201, -18.736], [2.42, 12.201, -18.736], [7.88, 9.11, -18.731], [3.51, 9.11, -18.731], [0.233, 6.015, -18.707], [4.603, 6.015, -18.707], [1.316, 2.95, -18.696], [5.686, 2.95, -18.696], [4.602, 0.679, -17.756], [2.397, 6.926, -17.758], [0.232, 0.679, -17.756], [6.767, 6.926, -17.758], [5.699, 10.006, -17.74], [1.329, 10.006, -17.74], [7.862, 3.846, -17.724], [3.492, 3.846, -17.724], [3.516, 10.874, -16.832], [7.886, 10.874, -16.832], [0.224, 7.789, -16.808], [2.414, 1.623, -16.8], [6.784, 1.622, -16.8], [4.594, 7.789, -16.808], [5.683, 4.705, -16.766], [1.313, 4.705, -16.766], [0.261, 2.442, -15.972], [4.631, 2.442, -15.971], [6.845, 8.733, -15.913], [2.475, 8.733, -15.913], [7.893, 5.694, -15.882], [3.523, 5.694, -15.882], [5.836, 11.833, -15.855], [1.466, 11.833, -15.855], [2.477, 2.795, -14.415], [6.847, 2.796, -14.415], [0.525, 8.351, -14.224], [4.895, 8.352, -14.224], [8.644, 10.911, -14.074], [4.274, 10.911, -14.074], [4.657, 4.409, -13.912], [0.287, 4.409, -13.912], [6.657, 7.751, -12.148], [2.287, 7.751, -12.147], [2.153, 1.596, -12.004], [6.523, 1.597, -12.004], [8.689, 0.102, -11.924], [4.319, 0.102, -11.924], [4.493, 6.182, -11.891], [0.122, 6.182, -11.891], [2.192, 9.261, -9.902], [6.563, 9.261, -9.902], [0.01, 10.795, -9.847], [4.38, 10.795, -9.847], [2.173, 3.104, -9.811], [6.542, 3.104, -9.811], [8.73, 4.634, -9.742], [4.36, 4.634, -9.741], [6.552, 7.752, -7.679], [2.182, 7.752, -7.679], [4.38, 12.345, -7.647], [0.01, 12.345, -7.647], [2.197, 1.532, -7.653], [6.567, 1.532, -7.653], [4.364, 6.222, -7.6], [8.735, 6.222, -7.6], [2.185, 3.09, -5.463], [2.185, 9.27, -5.463], [6.555, 3.09, -5.463], [6.555, 9.27, -5.463], [0.0, 10.816, -5.463], [0.0, 4.635, -5.463], [4.37, 10.816, -5.463], [4.37, 4.635, -5.463], [4.37, 6.18, -3.278], [4.37, 0.0, -3.278], [0.0, 6.18, -3.278], [0.0, 0.0, -3.278], [2.185, 1.545, -3.278], [2.185, 7.725, -3.278], [6.555, 1.545, -3.278], [6.555, 7.725, -3.278], [6.555, 9.27, -1.092], [6.555, 3.09, -1.092], [2.185, 9.27, -1.092], [2.185, 3.09, -1.092], [4.37, 4.635, -1.092], [4.37, 10.816, -1.092], [0.0, 4.635, -1.092], [0.0, 10.816, -1.092], [0.0, 0.0, 1.092], [0.0, 6.18, 1.092], [4.37, 0.0, 1.092], [4.37, 6.18, 1.092], [6.555, 7.725, 1.092], [6.555, 1.545, 1.092], [2.185, 7.725, 1.092], [2.185, 1.545, 1.092], [2.185, 3.09, 3.278], [2.185, 9.27, 3.278], [6.555, 3.09, 3.278], [6.555, 9.27, 3.278], [0.0, 10.816, 3.278], [0.0, 4.635, 3.278], [4.37, 10.816, 3.278], [4.37, 4.635, 3.278], [4.37, 6.18, 5.463], [4.37, 0.0, 5.463], [0.0, 6.18, 5.463], [0.0, 0.0, 5.463], [2.185, 1.545, 5.463], [2.185, 7.725, 5.463], [6.555, 1.545, 5.463], [6.555, 7.725, 5.463], [4.38, 10.666, 7.549], [0.01, 10.666, 7.549], [6.532, 3.202, 7.581], [2.162, 3.203, 7.581], [8.724, 4.726, 7.7], [4.354, 4.726, 7.7], [6.568, 9.151, 7.719], [2.198, 9.151, 7.719], [-0.001, 0.054, 9.48], [4.369, 0.054, 9.48], [6.554, 1.516, 9.642], [2.184, 1.516, 9.642], [8.71, 6.22, 9.95], [4.34, 6.22, 9.95], [6.542, 7.777, 10.058], [2.172, 7.777, 10.058], [4.016, 11.218, 11.823], [8.386, 11.218, 11.823], [4.452, 4.351, 11.904], [0.082, 4.351, 11.904], [6.118, 2.273, 12.141], [1.748, 2.273, 12.141], [7.254, 8.884, 12.511], [2.884, 8.884, 12.511], [4.041, 0.807, 13.677], [8.411, 0.807, 13.677], [5.2, 9.972, 13.715], [0.83, 9.972, 13.715], [1.806, 6.967, 13.816], [6.176, 6.967, 13.816], [2.884, 3.92, 13.852], [7.254, 3.92, 13.852], [3.012, 10.95, 14.668], [7.382, 10.95, 14.668], [6.281, 1.703, 14.668], [1.911, 1.703, 14.668], [8.423, 7.913, 14.721], [4.052, 7.913, 14.721], [5.159, 4.844, 14.715], [0.789, 4.844, 14.715], [5.199, 11.863, 15.558], [0.828, 11.863, 15.558], [8.464, 2.596, 15.622], [4.093, 2.597, 15.622], [2.98, 5.731, 15.65], [7.35, 5.731, 15.65], [6.258, 8.762, 15.696], [1.888, 8.762, 15.696], [7.371, 0.363, 16.575], [3.001, 0.363, 16.575], [4.079, 9.68, 16.601], [8.449, 9.68, 16.601], [6.265, 3.477, 16.599], [1.895, 3.477, 16.599], [5.167, 6.571, 16.645], [0.797, 6.571, 16.645], [0.814, 1.273, 17.61], [5.184, 1.273, 17.61], [4.085, 4.37, 17.625], [8.455, 4.37, 17.625], [2.989, 7.469, 17.655], [7.359, 7.469, 17.655], [1.9, 10.554, 17.627], [6.27, 10.554, 17.627], [3.003, 2.169, 18.583], [7.374, 2.169, 18.583], [6.277, 5.266, 18.608], [1.907, 5.266, 18.608], [5.178, 8.37, 18.617], [0.808, 8.37, 18.617], [4.092, 11.452, 18.592], [8.462, 11.452, 18.592], [5.181, 3.038, 19.569], [0.811, 3.038, 19.569], [8.455, 6.137, 19.59], [4.085, 6.137, 19.59], [7.36, 9.24, 19.59], [2.99, 9.24, 19.59], [6.272, 12.319, 19.573], [1.902, 12.319, 19.573], [8.461, 0.853, 20.569], [4.091, 0.853, 20.569], [2.999, 3.938, 20.568], [7.37, 3.938, 20.568], [1.902, 7.038, 20.582], [6.273, 7.038, 20.582], [0.81, 10.132, 20.581], [5.18, 10.132, 20.581], [1.912, 1.746, 21.562], [6.282, 1.746, 21.562], [5.19, 4.834, 21.559], [0.82, 4.834, 21.559], [4.093, 7.937, 21.574], [8.463, 7.937, 21.574], [3.002, 11.026, 21.573], [7.372, 11.026, 21.573], [4.091, 2.613, 22.545], [8.462, 2.613, 22.545], [7.369, 5.702, 22.542], [2.999, 5.702, 22.542], [6.27, 8.809, 22.555], [1.9, 8.809, 22.555], [5.182, 11.894, 22.553], [0.812, 11.894, 22.553], [7.372, 0.428, 23.524], [3.002, 0.428, 23.524], [1.91, 3.513, 23.51], [6.28, 3.513, 23.51], [0.82, 6.604, 23.514], [5.19, 6.604, 23.514], [8.46, 9.705, 23.529], [4.09, 9.705, 23.529]]}, "structure_relaxed_in_r2scan": {"lattice_angstrom": [[8.74, 0.0, 0.0], [0.0, 12.361, 0.0], [0.566, -4.705, 43.302]], "species": ["Si", "Si", "Si", "Si", "Si", "Si", "Si", "Si", "Si", "Si", "Si", "Si", "Si", "Si", "Si", "Si", "W", "W", "W", "W", "W", "W", "W", "W", "Si", "Si", "Si", "Si", "Si", "Si", "Si", "Si", "Al", "Al", "Al", "Al", "Sb", "Sb", "Sb", "Sb", "Sb", "Sb", "Sb", "Sb", "Al", "Al", "Al", "Al", "Al", "Al", "Sb", "Sb", "Al", "Al", "Sb", "Sb", "Sb", "Sb", "Al", "Al", "Sb", "Sb", "Al", "Al", "Al", "Al", "Al", "Al", "Sb", "Sb", "Sb", "Sb", "Al", "Al", "Al", "Al", "Sb", "Sb", "Sb", "Sb", "Al", "Al", "Al", "Al", "Sb", "Sb", "Sb", "Sb", "Al", "Al", "Al", "Al", "Sb", "Sb", "Sb", "Sb", "Al", "Al", "Al", "Al", "Sb", "Sb", "Sb", "Sb", "Al", "Al", "Al", "Al", "Sb", "Sb", "Sb", "Sb", "Sb", "Sb", "Al", "Al", "Sb", "Sb", "Al", "Al", "Al", "Al", "Sb", "Sb", "Al", "Al", "Sb", "Sb", "Sb", "Sb", "Sb", "Sb", "Al", "Al", "Al", "Al", "Si", "Si", "Si", "Si", "Si", "Si", "Si", "Si", "W", "W", "W", "W", "W", "W", "W", "W", "Si", "Si", "Si", "Si", "Si", "Si", "Si", "Si", "Si", "Si", "Si", "Si", "Si", "Si", "Si", "Si", "W", "W", "W", "W", "W", "W", "W", "W", "Si", "Si", "Si", "Si", "Si", "Si", "Si", "Si", "Si", "Si", "Si", "Si", "Si", "Si", "Si", "Si", "W", "W", "W", "W", "W", "W", "W", "W", "Si", "Si", "Si", "Si", "Si", "Si", "Si", "Si", "Si", "Si", "Si", "Si", "Si", "Si", "Si", "Si", "W", "W", "W", "W", "W", "W", "W", "W"], "cartesian_positions_angstrom": [[6.805, 12.183, -18.751], [2.435, 12.183, -18.751], [7.898, 9.108, -18.746], [3.528, 9.108, -18.746], [0.252, 5.998, -18.737], [4.622, 5.998, -18.737], [1.334, 2.939, -18.72], [5.704, 2.939, -18.72], [4.618, 0.649, -17.758], [2.42, 6.938, -17.791], [0.248, 0.649, -17.758], [6.79, 6.938, -17.791], [5.716, 9.994, -17.75], [1.346, 9.994, -17.75], [7.874, 3.835, -17.763], [3.504, 3.835, -17.763], [3.542, 10.873, -16.855], [7.913, 10.873, -16.855], [0.264, 7.776, -16.86], [2.443, 1.622, -16.81], [6.813, 1.622, -16.81], [4.634, 7.776, -16.86], [5.708, 4.704, -16.789], [1.338, 4.704, -16.789], [0.281, 2.459, -16.016], [4.651, 2.459, -16.016], [6.903, 8.73, -15.916], [2.533, 8.73, -15.916], [7.925, 5.691, -15.95], [3.555, 5.691, -15.95], [5.861, 11.822, -15.858], [1.491, 11.822, -15.859], [2.493, 2.83, -14.434], [6.863, 2.83, -14.434], [0.635, 8.489, -14.281], [5.005, 8.489, -14.281], [8.674, 10.984, -14.072], [4.304, 10.984, -14.072], [4.664, 4.446, -13.929], [0.294, 4.446, -13.929], [6.506, 7.71, -12.085], [2.136, 7.71, -12.085], [2.185, 1.622, -12.01], [6.555, 1.622, -12.01], [8.727, 0.128, -11.918], [4.356, 0.128, -11.918], [4.361, 6.177, -11.83], [-0.009, 6.176, -11.83], [2.144, 9.269, -9.891], [6.514, 9.269, -9.891], [-0.031, 10.811, -9.846], [4.339, 10.811, -9.846], [2.135, 3.085, -9.801], [6.505, 3.085, -9.801], [8.68, 4.595, -9.719], [4.31, 4.595, -9.719], [6.551, 7.753, -7.668], [2.181, 7.753, -7.668], [4.35, 12.342, -7.65], [-0.02, 12.342, -7.65], [2.162, 1.521, -7.636], [6.532, 1.521, -7.636], [4.365, 6.215, -7.614], [8.735, 6.215, -7.614], [2.185, 3.09, -5.463], [2.185, 9.27, -5.463], [6.555, 3.09, -5.463], [6.555, 9.27, -5.463], [0.0, 10.816, -5.463], [0.0, 4.635, -5.463], [4.37, 10.816, -5.463], [4.37, 4.635, -5.463], [4.37, 6.18, -3.278], [4.37, 0.0, -3.278], [0.0, 6.18, -3.278], [0.0, 0.0, -3.278], [2.185, 1.545, -3.278], [2.185, 7.725, -3.278], [6.555, 1.545, -3.278], [6.555, 7.725, -3.278], [6.555, 9.27, -1.092], [6.555, 3.09, -1.092], [2.185, 9.27, -1.092], [2.185, 3.09, -1.092], [4.37, 4.635, -1.092], [4.37, 10.816, -1.092], [0.0, 4.635, -1.092], [0.0, 10.816, -1.092], [0.0, 0.0, 1.092], [0.0, 6.18, 1.092], [4.37, 0.0, 1.092], [4.37, 6.18, 1.092], [6.555, 7.725, 1.092], [6.555, 1.545, 1.092], [2.185, 7.725, 1.092], [2.185, 1.545, 1.092], [2.185, 3.09, 3.278], [2.185, 9.27, 3.278], [6.555, 3.09, 3.278], [6.555, 9.27, 3.278], [0.0, 10.816, 3.278], [0.0, 4.635, 3.278], [4.37, 10.816, 3.278], [4.37, 4.635, 3.278], [4.37, 6.18, 5.463], [4.37, 0.0, 5.463], [0.0, 6.18, 5.463], [0.0, 0.0, 5.463], [2.185, 1.545, 5.463], [2.185, 7.725, 5.463], [6.555, 1.545, 5.463], [6.555, 7.725, 5.463], [4.389, 10.674, 7.54], [0.019, 10.674, 7.54], [6.546, 3.202, 7.591], [2.175, 3.202, 7.591], [8.737, 4.734, 7.696], [4.367, 4.734, 7.696], [6.576, 9.161, 7.717], [2.206, 9.161, 7.717], [0.037, 0.049, 9.482], [4.407, 0.049, 9.482], [6.591, 1.513, 9.637], [2.221, 1.513, 9.637], [8.728, 6.234, 9.956], [4.358, 6.234, 9.956], [6.57, 7.809, 10.055], [2.199, 7.809, 10.055], [4.054, 11.228, 11.83], [8.424, 11.228, 11.83], [4.406, 4.32, 11.853], [0.036, 4.32, 11.853], [6.23, 2.36, 12.124], [1.86, 2.36, 12.124], [7.185, 8.954, 12.515], [2.815, 8.954, 12.515], [4.028, 0.795, 13.708], [8.398, 0.795, 13.708], [5.18, 9.926, 13.735], [0.81, 9.926, 13.735], [1.816, 6.975, 13.865], [6.186, 6.975, 13.865], [2.887, 3.946, 13.877], [7.257, 3.946, 13.877], [2.995, 10.93, 14.652], [7.365, 10.93, 14.652], [6.269, 1.709, 14.647], [1.899, 1.709, 14.647], [8.409, 7.893, 14.74], [4.039, 7.893, 14.74], [5.143, 4.836, 14.699], [0.773, 4.836, 14.699], [5.189, 11.859, 15.569], [0.819, 11.859, 15.569], [8.46, 2.6, 15.62], [4.09, 2.6, 15.62], [2.986, 5.722, 15.674], [7.356, 5.722, 15.674], [6.254, 8.756, 15.719], [1.883, 8.756, 15.719], [7.366, 0.365, 16.572], [2.996, 0.365, 16.572], [4.072, 9.679, 16.603], [8.442, 9.679, 16.603], [6.266, 3.471, 16.593], [1.896, 3.471, 16.593], [5.17, 6.568, 16.653], [0.8, 6.568, 16.653], [0.815, 1.272, 17.592], [5.185, 1.272, 17.592], [4.091, 4.37, 17.617], [8.461, 4.37, 17.617], [2.991, 7.468, 17.656], [7.361, 7.468, 17.656], [1.894, 10.553, 17.621], [6.264, 10.553, 17.621], [3.004, 2.166, 18.591], [7.375, 2.166, 18.591], [6.285, 5.259, 18.618], [1.915, 5.259, 18.618], [5.18, 8.367, 18.632], [0.81, 8.367, 18.632], [4.09, 11.453, 18.604], [8.46, 11.453, 18.604], [5.179, 3.034, 19.572], [0.808, 3.034, 19.572], [8.454, 6.13, 19.598], [4.084, 6.13, 19.598], [7.357, 9.236, 19.593], [2.987, 9.236, 19.593], [6.267, 12.317, 19.576], [1.897, 12.317, 19.576], [8.457, 0.846, 20.571], [4.087, 0.846, 20.571], [2.997, 3.931, 20.571], [7.367, 3.931, 20.571], [1.9, 7.03, 20.586], [6.27, 7.03, 20.586], [0.805, 10.124, 20.587], [5.176, 10.124, 20.587], [1.905, 1.738, 21.58], [6.275, 1.738, 21.58], [5.184, 4.825, 21.58], [0.814, 4.825, 21.58], [4.087, 7.926, 21.593], [8.457, 7.926, 21.593], [2.995, 11.013, 21.593], [7.365, 11.013, 21.593], [4.081, 2.603, 22.554], [8.451, 2.603, 22.554], [7.355, 5.693, 22.555], [2.985, 5.693, 22.555], [6.259, 8.795, 22.57], [1.889, 8.795, 22.57], [5.17, 11.882, 22.559], [0.8, 11.882, 22.559], [7.365, 0.409, 23.539], [2.995, 0.409, 23.539], [1.905, 3.494, 23.521], [6.275, 3.494, 23.521], [0.809, 6.592, 23.532], [5.18, 6.592, 23.532], [8.452, 9.686, 23.555], [4.081, 9.686, 23.555]]}}, {"contact_face": "(101)", "contact_strains_percent": [3.6, -3.8], "area_angstrom2": 54.0, "formula": "Al25Sb24Si37W20", "electron_barrier_eV": 0.7, "hole_barrier_eV": 0.87, "interface_energy_J_per_m2": 1.84, "k_mesh": [4, 4, 1], "largest_force_eV_per_angstrom": 0.112, "relaxation_settled": true, "thickest_mixed_layer_angstrom": 0.0, "contact_atoms": 57, "contact_atoms_over_3.6_angstrom_from_the_semiconductors": 37, "structure_from_the_learned_potential": {"lattice_angstrom": [[0.0, 6.18, 0.0], [-8.74, 0.0, 0.0], [3.842, -1.561, 40.661]], "species": ["Si", "Si", "Si", "Si", "Si", "Si", "Si", "Si", "W", "W", "W", "W", "Si", "Si", "Si", "Sb", "Al", "Al", "Sb", "Sb", "Al", "Sb", "Al", "Al", "Sb", "Al", "Sb", "Al", "Al", "Sb", "Sb", "Al", "Al", "Sb", "Sb", "Al", "Al", "Sb", "Sb", "Al", "Al", "Sb", "Sb", "Al", "Al", "Sb", "Sb", "Al", "Al", "Sb", "Sb", "Sb", "Al", "Sb", "Al", "Al", "Al", "Sb", "Sb", "Sb", "Sb", "Al", "Al", "Al", "Si", "Si", "W", "W", "W", "W", "Si", "Si", "Si", "Si", "Si", "Si", "Si", "Si", "W", "W", "W", "W", "Si", "Si", "Si", "Si", "Si", "Si", "Si", "Si", "W", "W", "W", "W", "Si", "Si", "Si", "Si", "Si", "Si", "Si", "Si", "W", "W", "W", "W"], "cartesian_positions_angstrom": [[-1.556, 3.207, -16.386], [-5.952, 4.749, -16.366], [-1.557, 0.125, -16.371], [-5.931, 1.665, -16.356], [-3.469, 4.744, -15.456], [-3.445, 1.676, -15.344], [-7.821, 0.199, -15.329], [-7.843, 3.136, -15.325], [-0.945, 4.769, -14.475], [-5.286, 0.102, -14.466], [-1.052, 1.678, -14.448], [-5.304, 3.218, -14.446], [-7.14, 4.703, -13.572], [-2.835, 6.17, -13.492], [-2.785, 3.328, -13.432], [-6.433, 1.631, -12.404], [-4.724, 4.811, -12.359], [-0.018, 0.018, -12.317], [-2.116, 1.541, -11.576], [-8.637, 4.704, -9.951], [-6.526, 2.979, -9.914], [-4.414, 4.597, -9.757], [-2.117, 3.278, -9.576], [-8.716, 6.119, -7.672], [-6.602, 1.547, -7.665], [-4.411, 0.057, -7.624], [-2.151, 1.502, -7.599], [-2.185, 3.09, -5.463], [-6.555, 3.09, -5.463], [-4.37, 4.635, -5.463], [0.0, 4.635, -5.463], [0.0, 0.0, -3.278], [-4.37, 0.0, -3.278], [-2.185, 1.545, -3.278], [-6.555, 1.545, -3.278], [-6.555, 3.09, -1.092], [-2.185, 3.09, -1.092], [0.0, 4.635, -1.092], [-4.37, 4.635, -1.092], [-4.37, 0.0, 1.092], [0.0, 0.0, 1.092], [-6.555, 1.545, 1.092], [-2.185, 1.545, 1.092], [-2.185, 3.09, 3.278], [-6.555, 3.09, 3.278], [-4.37, 4.635, 3.278], [0.0, 4.635, 3.278], [0.0, 0.0, 5.463], [-4.37, 0.0, 5.463], [-2.185, 1.545, 5.463], [-6.555, 1.545, 5.463], [-8.69, 4.575, 7.592], [-2.177, 3.142, 7.623], [-4.402, 4.63, 7.641], [-6.546, 3.012, 7.7], [-4.42, 0.203, 9.664], [-0.022, 6.113, 9.726], [-2.131, 1.544, 9.773], [-6.652, 1.63, 10.048], [-4.373, 4.563, 11.621], [-0.132, 4.735, 12.127], [-1.451, 1.664, 12.354], [-6.664, 3.096, 12.747], [-6.87, 0.233, 12.973], [-3.386, 0.173, 13.416], [-3.355, 3.096, 13.478], [-0.897, 3.206, 14.397], [-0.879, 0.101, 14.4], [-5.128, 4.749, 14.45], [-5.154, 1.652, 14.486], [-2.688, 4.753, 15.297], [-7.107, 3.216, 15.302], [-7.111, 0.091, 15.387], [-2.681, 1.635, 15.401], [-0.218, 1.66, 16.282], [-0.23, 4.737, 16.306], [-4.586, 0.096, 16.365], [-4.587, 3.21, 16.363], [-2.073, 0.103, 17.36], [-6.457, 1.655, 17.343], [-2.074, 3.197, 17.36], [-6.451, 4.739, 17.347], [-8.314, 0.108, 18.311], [-3.936, 1.65, 18.333], [-8.314, 3.194, 18.31], [-3.934, 4.739, 18.334], [-5.855, 0.109, 19.316], [-1.478, 1.652, 19.316], [-5.854, 3.194, 19.318], [-1.476, 4.739, 19.32], [-3.341, 0.106, 20.32], [-7.71, 1.652, 20.31], [-3.342, 3.196, 20.322], [-7.709, 4.741, 20.308], [-0.831, 0.104, 21.304], [-5.196, 1.652, 21.314], [-0.831, 3.194, 21.306], [-5.196, 4.737, 21.312], [-7.115, 0.102, 22.297], [-2.743, 1.648, 22.311], [-7.11, 3.198, 22.298], [-2.74, 4.742, 22.31], [-4.606, 0.104, 23.281], [-0.233, 1.647, 23.27], [-4.593, 3.197, 23.292], [-0.233, 4.74, 23.265]]}, "structure_relaxed_in_r2scan": {"lattice_angstrom": [[0.0, 6.18, 0.0], [-8.74, 0.0, 0.0], [3.688, -1.651, 40.744]], "species": ["Si", "Si", "Si", "Si", "Si", "Si", "Si", "Si", "W", "W", "W", "W", "Si", "Si", "Si", "Sb", "Al", "Al", "Sb", "Sb", "Al", "Sb", "Al", "Al", "Sb", "Al", "Sb", "Al", "Al", "Sb", "Sb", "Al", "Al", "Sb", "Sb", "Al", "Al", "Sb", "Sb", "Al", "Al", "Sb", "Sb", "Al", "Al", "Sb", "Sb", "Al", "Al", "Sb", "Sb", "Sb", "Al", "Sb", "Al", "Al", "Al", "Sb", "Sb", "Sb", "Sb", "Al", "Al", "Al", "Si", "Si", "W", "W", "W", "W", "Si", "Si", "Si", "Si", "Si", "Si", "Si", "Si", "W", "W", "W", "W", "Si", "Si", "Si", "Si", "Si", "Si", "Si", "Si", "W", "W", "W", "W", "Si", "Si", "Si", "Si", "Si", "Si", "Si", "Si", "W", "W", "W", "W"], "cartesian_positions_angstrom": [[-1.47, 3.258, -16.414], [-5.854, 4.82, -16.387], [-1.474, 0.215, -16.385], [-5.856, 1.74, -16.37], [-3.392, 4.806, -15.47], [-3.368, 1.747, -15.345], [-7.735, 0.215, -15.368], [-7.759, 3.236, -15.328], [-0.877, 4.827, -14.488], [-5.189, 0.177, -14.485], [-0.964, 1.752, -14.393], [-5.237, 3.287, -14.45], [-7.045, 4.802, -13.528], [-2.768, 6.197, -13.51], [-2.718, 3.407, -13.446], [-6.552, 1.668, -12.521], [-4.669, 4.888, -12.372], [-0.065, -0.042, -12.265], [-2.121, 1.58, -11.596], [-8.66, 4.691, -9.924], [-6.571, 2.914, -9.966], [-4.475, 4.579, -9.771], [-2.158, 3.294, -9.583], [-8.73, 6.128, -7.667], [-6.612, 1.547, -7.66], [-4.435, 0.038, -7.64], [-2.184, 1.504, -7.607], [-2.185, 3.09, -5.463], [-6.555, 3.09, -5.463], [-4.37, 4.635, -5.463], [0.0, 4.635, -5.463], [0.0, 0.0, -3.278], [-4.37, 0.0, -3.278], [-2.185, 1.545, -3.278], [-6.555, 1.545, -3.278], [-6.555, 3.09, -1.092], [-2.185, 3.09, -1.092], [0.0, 4.635, -1.092], [-4.37, 4.635, -1.092], [-4.37, 0.0, 1.092], [0.0, 0.0, 1.092], [-6.555, 1.545, 1.092], [-2.185, 1.545, 1.092], [-2.185, 3.09, 3.278], [-6.555, 3.09, 3.278], [-4.37, 4.635, 3.278], [0.0, 4.635, 3.278], [0.0, 0.0, 5.463], [-4.37, 0.0, 5.463], [-2.185, 1.545, 5.463], [-6.555, 1.545, 5.463], [-8.658, 4.606, 7.615], [-2.117, 3.129, 7.644], [-4.37, 4.61, 7.623], [-6.54, 3.019, 7.68], [-4.405, 0.199, 9.636], [0.049, 5.982, 9.88], [-2.056, 1.462, 9.749], [-6.63, 1.634, 9.992], [-3.949, 4.588, 11.528], [0.241, 4.679, 12.345], [-1.514, 1.707, 12.331], [-6.083, 3.219, 12.356], [-7.728, 1.467, 13.392], [-3.371, 0.202, 13.421], [-3.347, 3.039, 13.522], [-0.91, 3.166, 14.399], [-0.906, 0.076, 14.405], [-5.078, 4.77, 14.416], [-5.209, 1.636, 14.437], [-2.694, 4.729, 15.339], [-7.088, 3.21, 15.305], [-7.067, 0.04, 15.345], [-2.676, 1.615, 15.437], [-0.228, 1.623, 16.318], [-0.244, 4.718, 16.333], [-4.605, 0.083, 16.411], [-4.61, 3.184, 16.368], [-2.101, 0.075, 17.387], [-6.482, 1.63, 17.347], [-2.097, 3.177, 17.392], [-6.48, 4.715, 17.359], [-8.337, 0.08, 18.349], [-3.958, 1.632, 18.374], [-8.344, 3.172, 18.352], [-3.956, 4.711, 18.375], [-5.886, 0.082, 19.359], [-1.507, 1.627, 19.355], [-5.888, 3.165, 19.362], [-1.51, 4.714, 19.366], [-3.384, 0.083, 20.361], [-7.748, 1.627, 20.355], [-3.386, 3.17, 20.365], [-7.744, 4.715, 20.352], [-0.878, 0.079, 21.35], [-5.244, 1.627, 21.362], [-0.878, 3.172, 21.363], [-5.246, 4.712, 21.365], [-7.168, 0.08, 22.346], [-2.797, 1.624, 22.361], [-7.165, 3.174, 22.352], [-2.794, 4.715, 22.36], [-4.657, 0.077, 23.344], [-0.288, 1.614, 23.338], [-4.659, 3.171, 23.37], [-0.291, 4.725, 23.33]]}}], "notes_on_the_results": {"notes": ["the search could add or remove atoms at the chemical potentials given, as if from a reservoir, and the interface energy includes what that gained; had the two crystals been their only source, with pure elements left over, the same cells would give 1.93 J/m², or less if those elements reacted in turn"]}, "run_times": ["structure search with the learned potential PET-MAD, 7 runs (106 to 224 atoms): 634 to 1,431 s each on 16 vCPUs (AMD EPYC).", "r²SCAN relaxation in our DFT code, 4 runs (106 to 224 atoms): 212 to 427 s each on 16 vCPUs (AMD EPYC, Intel Xeon).", "r²SCAN single point in our DFT code (149 atoms): 392 s on 16 vCPUs (AMD EPYC).", "r²SCAN single point in our DFT code, 2 runs (106 to 162 atoms): 84 to 152 s each on 16 vCPUs (Intel Xeon).", "r²SCAN single point in our DFT code (224 atoms): 178 s on 60 vCPUs (AMD EPYC)."]}